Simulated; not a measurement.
{"formula": "CsSnI3", "space_group": "Pnma", "property": "relaxed structure and ground state", "method": {"name": "SCAN", "program": "VASP 6.6.1", "in_general": "The crystal is relaxed with density functional theory in VASP, a plane-wave PAW code, using SCAN, a meta-GGA functional, with spin. DFT starts from a learned potential's guess (PET-MAD or PET-OMat) where that lies near the starting structure, and from the starting structure too where the guess goes far. A few collinear magnetic orders are tried wherever a moment survives, and the relaxation keeps the starting symmetry unless such an order lowers it. All this is at 0 K, for perfectly ordered crystals, without zero-point energy, spin–orbit coupling, a Hubbard U or long-range dispersion forces. VASP gives the energies, forces and stresses, and our own optimiser moves the atoms and the cell, with the stress corrected for the finite cutoff.", "caveats": ["Spin–orbit coupling, which is left out, may narrow this gap. In our tests on 207 iodides, pooled over methods from PBE and r²SCAN to hybrids and G₀W₀, it took 0.2 eV off the gap in the median, and up to 0.5.", "Two forms have this group. This is the black perovskite, and the yellow form is calculated apart."]}, "structure": {"cell": {"a": 8.854, "b": 12.401, "c": 8.525}, "sites": [["Cs", "4c", 0.0629, 0.25, 0.5203], ["Sn", "4a", 0, 0, 0], ["I", "4c", -0.0008, 0.25, 0.0593], ["I", "8d", 0.2041, 0.5305, 0.2989]], "relaxed_in": "SCAN", "starting_structure": "a calculated one from the Materials Project", "before_relaxation": {"space_group": "Pnma", "cell": {"a": 8.678, "b": 12.624, "c": 8.73}, "sites": [["Cs", "4c", 0.005, 0.25, 0.4906], ["Sn", "4a", 0, 0, 0], ["I", "4c", 0.0004, 0.25, 0.0198], ["I", "8d", 0.2024, 0.5083, 0.2972]]}}, "values": {"volume_Å3_per_atom": 46.8, "density_g_per_cm3": 4.49, "formation_energy_eV_per_atom": -1.009, "band_gap_eV": 0.81, "least_direct_gap_eV": 0.81, "magnetic_order": "none"}, "notes_on_the_results": {"notes": ["Relaxed CsSnI₃: space group Pnma, 20 atoms in the primitive cell, 46.80 Å³ per atom, 4.49 g/cm³", "Neighbours: Cs has 9 I at 3.92 to 4.63 Å [1 more I at 5.04 Å]. Sn has 6 I (2 at 3.14 and 4 at 3.15 Å) [SnI₆ octahedron]. I1 has 2 Sn at 3.14 Å (161° apart) and 3 Cs (1 at 3.92, 1 at 3.97 and 1 at 4.63 Å). I2 has 2 Sn at 3.15 Å (155° apart) and 3 Cs (1 at 3.92, 1 at 4.15 and 1 at 4.16 Å).", "DFT ends in this structure both from the starting structure and from a learned potential's guess.", "Formation energy: −1.009 eV per atom, from bcc Cs (space group Im-3m), grey Sn (space group Fd-3m) and solid I₂ (space group Cmce).", "Magnetism: no moments survive from a start with parallel spins.", "Band gap (SCAN): 0.81 eV, direct, at Γ. Spin–orbit coupling, which is left out, may narrow this gap. In our tests on 207 iodides, pooled over methods from PBE and r²SCAN to hybrids and G₀W₀, it took 0.2 eV off the gap in the median, and up to 0.5."]}, "run_times": {"this_calculation": ["VASP, SCAN single point, 2 runs (20 atoms, 8 k-points, spin-polarised, light settings): 16 to 18 min each on 4 vCPUs (AMD EPYC).", "The learned potential PET-OMat, finite-difference Hessian to precondition DFT's relaxation, 3 runs (20 atoms): 8 to 9 s each on 4 vCPUs (Intel Xeon), summing to 26 s.", "VASP, SCAN relaxation, 3 runs (20 atoms): from 12 min (24 k-points, 3 steps) to 33 min (8 k-points, 11 steps) on 16 vCPUs, summing to 66 min.", "VASP, SCAN single point with band energies (20 atoms, 24 k-points, bands at 92 k-points): 30 min on 16 vCPUs (AMD EPYC).", "Together these used 28 vCPU-hours."]}}